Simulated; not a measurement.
{"formula": "Ca3Pd2Ag", "space_group": "P4/mmm", "property": "plasma frequency and Fermi velocity", "method": {"name": "r²SCAN", "program": "The DFT code and BoltzTraP2 26.3.1", "known_error": "In our tests on 28 metals, its plasma frequencies missed the measured ones by 13% in the median and were mostly too high, most of all in the magnets Fe and FeSn, at 1.7 and 2.6 times the measured."}, "notes": ["BoltzTraP2 interpolated the bands from 945 irreducible k-points. The sums over the Fermi surface are at 300 K, without spin–orbit coupling. The plasma frequency is Drude's, unscreened. All electrons are taken to have one mean free path λ, which isn't calculated. Correlations that make electrons heavier are left out."], "values": {"plasma_frequency_eV": 5.11, "rms_fermi_velocity_1e5_m_per_s": 8.86, "resistivity_times_mean_free_path_1e-16_ohm_m2": 17.6, "lowest_plasma_frequency_eV": 4.83, "highest_plasma_frequency_eV": 5.25, "resistivity_times_mean_free_path_along_best_axis_1e-16_ohm_m2": 16.3, "resistivity_times_mean_free_path_along_worst_axis_1e-16_ohm_m2": 21.0}, "structure": {"cell": {"a": 3.56, "c": 10.734}, "sites": [["Ca", "1a", 0, 0, 0], ["Ca", "2g", 0, 0, 0.3183], ["Pd", "2h", 0.5, 0.5, 0.1606], ["Ag", "1d", 0.5, 0.5, 0.5]], "relaxed_in": "r²SCAN", "starting_structure": "a calculated one from the Alexandria database"}, "ground_state": {"method": "r²SCAN", "program": "dft", "energy_above_hull_meV_per_atom": 20, "magnetic_order": "none"}, "notes_on_the_results": {"notes": ["The plasma frequency is 5.25 eV in the ab plane and 4.83 along c, with a root mean square of 5.11. On their own k-mesh, these sums have 0.29 states per eV and atom at the Fermi level.", "The resistivity times λ is 16.3 × 10⁻¹⁶ Ω m² in the ab plane and 21.0 along c, with a harmonic mean of 17.6."]}, "run_times": {"this_property": ["r²SCAN single point with band energies, 2 runs (6 atoms, 324 k-points): 12 s (bands at 60 k-points) and 13 s (bands at 156 k-points) on 4 vCPUs (AMD EPYC).", "r²SCAN single point with band energies, 5 runs (6 atoms, 324 k-points): from 7 s (bands at 355 k-points) to 14 s (bands at 945 k-points) on 16 vCPUs (AMD EPYC), summing to 45 s.", "BoltzTraP2, band interpolation and Boltzmann transport, 4 runs (6 atoms): from 10 s (5 bands, 60 irreducible k-points) to 18 s (6 bands, 945 irreducible k-points) on 4 vCPUs (AMD EPYC), summing to 56 s.", "Together these used 17 vCPU-minutes."]}}